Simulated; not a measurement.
{"formula": "Sr3Pt2Sb4", "space_group": "C2/m", "property": "optical response and colour of a metal", "method": {"name": "r²SCAN+rVV10", "program": "dft", "known_error": "In our tests on 21 metals, its reflectance near 633 nm missed the measured one by 4 percentage points in the median, but by 19 to 28 in copper, TiN and AuAl₂, and in an earlier test by 38 in VN."}, "notes": ["The spectrum is that of independent particles, without local fields or spin–orbit coupling. The free electrons' damping isn't calculated, but taken as 0.1 eV. The transitions between bands are smeared by 0.1 eV, and their lifetimes, which would smooth peaks and dips, are left out.", "A reflectance is a flat surface's at normal incidence, and the colour is that of its mirror reflection in daylight. They and ε are means over polarisations. The film is free-standing and has that mean ε, and the sunlight is AM1.5G. The sphere is far smaller than the wavelength, and a value for a range is a mean over photon energy. The dip is the lowest clear local minimum from 390 to 750 nm, and its place is only rough.", "The lowest plasmon is taken as the first energy at which ε₁ rises through zero with an ε₂ under 2, or under 5 if that zero is sharp. The strongest peak of energy loss can lie far higher. Over 8 eV ε₁ often grazes zero, so the plasmon can be many eV wide, and another zero could have counted. Its energy hasn't been tested against measurement."], "structure": {"cell": {"a": 11.849, "b": 4.764, "c": 9.341, "beta": 110.99}, "sites": [["Sr", "2a", 0, 0, 0], ["Sr", "4i", 0.379, 0, 0.3183], ["Pt", "4i", 0.3269, 0, 0.6688], ["Sb", "4i", 0.1187, 0, 0.4094], ["Sb", "4i", 0.2833, 0, 0.9269]], "relaxed_in": "r²SCAN+rVV10", "starting_structure": "a calculated one from the Alexandria database"}, "values": {"unscreened_plasma_energy_of_free_electrons_eV": 2.55, "least_unscreened_plasma_energy_over_polarisations_eV": 2.01, "polarisation_of_plasmon_and_onset": "in the direction in which the crystal conducts best", "lowest_plasmon_eV": 12.91, "interband_onset_eV": null, "reflectance_percent": {"450 nm": 44, "550 nm": 40, "633 nm": 40, "650 nm": 41}, "permittivity_at_633_nm": {"ε1": 2.5, "ε2": 11}, "dip_in_reflectance": {"wavelength_nm": 600, "reflectance_percent": 38}, "interband_ε2": {"0.5 eV": 49, "0.75 eV": 34, "1 eV": 27, "1.25 eV": 19, "1.5 eV": 16, "2 eV": 11, "3 eV": 14, "5 eV": 6.8}, "colour_CIELAB": {"L*": 70, "a*": 0, "b*": -5, "C*": 5}, "sunlight_absorbed_by_an_opaque_piece_percent": 52, "daylight_through_a_10_nm_film_percent": 36, "width_of_hyperbolic_range_eV": 0.0, "absorption_of_a_small_sphere_in_water_um2_per_um3": {"400 to 700 nm": 15, "700 to 1350 nm": 7.3}, "mean_interband_ε2_from_800_to_2500_nm": 27}, "ground_state": {"method": "r²SCAN+rVV10", "program": "dft", "energy_above_hull_meV_per_atom": 97, "magnetic_order": "none"}, "notes_on_the_results": {"notes": ["The free electrons' plasma energy is 2.55 eV (3.1 along b, 2.4 at 13° from a and 2.0 at 34° from c). The plasmon is given for light polarised in the direction in which the crystal conducts best. That polarisation's ε₁ first rises through zero at 1.56 eV, but with an ε₂ of 16 that is too damped to count as a plasmon. The lowest zero that is sharp, or has little loss, is the plasmon at 12.91 eV.", "Up to 8 eV, the mean ε₂ of the transitions between bands has a local peak of 15 at 2.9 eV. For light polarised in the direction in which the crystal conducts best, the ε₂ of the transitions between bands is already over 1 at 0.3 eV, the lowest energy that is looked at, so no onset is given. A clear window, in which it stays under 1 just above the plasmon, is looked for only where the plasmon lies under 5 eV.", "At 633 nm, by axis, ε is −1.1 + 12i at 28° from c, 2.9 + 14i along b and 5.8 + 7.2i at 49° from a. Depending on the polarisation, the reflectance runs from 29 to 47%, a contrast of 18 points.", "The absorption of a small sphere of it in water has no strong, clear peak between 0.5 and 5 eV, but rises to 60 μm² per μm³ by 5 eV. The sphere's plasmon needs ε₁ near −3.5 and a small ε₂.", "From 2.74 eV to 5.85 eV, ε₁ is negative for one polarisation and positive for another, and that is the widest of several such stretches. But to count as hyperbolic it has to be larger in size than ε₂ in both, and no such range is 0.05 eV wide. Within that stretch it comes nearest at 3.63 eV, where ε is −3.1 + 7.9i at 6° from c and 2.6 + 6.5i nearly perpendicular to the bc plane."]}, "run_times": {"this_property": ["r²SCAN+rVV10 single point with independent-particle optics (9 atoms, 240 k-points, 120-point k-mesh for the optics, 157 bands, k·p interpolation between the k-points): 49 s on 16 vCPUs (AMD EPYC)."]}}